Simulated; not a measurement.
{"series": "Selective deposition: a molecule's loss from a layer of SiMe₃(NMe₂) [(dimethylamino)trimethylsilane] on each surface, by H₂O [water]", "what_changes": "the surface", "about": "These values are gathered from the members' own records, and the series may have further members that aren't given here. A pair of members is compared in the methods that have both. The methods disagree on it if two put it in opposite orders, each by more than any stated margin, and it's otherwise too close to tell if one is within that margin. Signs are counted likewise. A percentage is null where the mean size is within the margin. Agreement between methods doesn't show that they're right.", "quantities": [{"quantity": "the energy of the fastest reaction's top, from the reactants, in eV", "methods_and_checks": ["Each member is the first loss from one small, full layer, of a molecule from its better-held half (or of the nearest pairs, for a disulfide). A molecule's going back as it came is left out of the losses by heat. Which sorts were searched depends on what lies near those molecules, such as a proton of the face's, so a difference between members may be their packings' doing. A lower path, or another reaction altogether, may exist. Plane-wave PAW DFT on slabs in the DFT code. Learned potentials proposed the structures, r²SCAN+rVV10 converged them, and any other method is a single point on those. Energies have no zero-point terms. The fastest of the searched reactions is taken for each member, by transition-state theory at 250 °C and 10 Pa, so its sort can change along the series. No rate can exceed the gas's collisions with a site. A star marks what is bound to the surface, and an amorphous face is one small patch, whose sites may not be typical. A product can fall back until its by-product leaves, or until a further step uses it up, which is assumed to take a second. An H atom that splits off an arriving molecule on a metal is assumed not to return. This method's transition states missed our check against measurements: r²SCAN+rVV10 put 18 of 19, mostly of small molecules on silicon and metals, lower against the gas than experiments do, and was off by 0.38 eV on average (76% of their mean size, or 3.7 decades in a rate at 250 °C), and rev-vdW-DF2 by 0.30 eV (59%). A second check judged r²SCAN+rVV10's mean errors by pass marks that we fixed beforehand. Its measurements are mostly of small molecules, and its desorptions mostly of weakly bound ones, near 200 K. The 55 free-energy barriers to desorption from metals were 22% off, mostly too high, which passes, but is no better than guessing one value for all (rev-vdW-DF2 was 30% off, mostly too low, and misses). Without Au and Ag r²SCAN+rVV10's error is 32%, which would miss. The 31 on bare oxides and graphite were 18% off, which passes (rev-vdW-DF2 was 29% off, and misses). The 20 prefactors of desorption were 1.5 decades off, mostly too high, which only just passes, but is no better than guessing one value for all. The 16 free-energy barriers to a first reaction on metals were 26% off, mostly too low, which misses (rev-vdW-DF2 was 26% off, mostly too low, and misses). The 14 free-energy barriers to a layer's decomposition on metals were 51% off, mostly too high, which misses, and is no better than guessing one value for all (rev-vdW-DF2 was 50% off, and misses). The worst was four times too high, in a perfect layer that left its fragments no free site, and 3 more layers gave no value. The 10 chances that a precursor reacts at a collision were 4.2 decades off, too high in 8, which misses, and is no better than guessing one value for all (rev-vdW-DF2 was 4.0 decades off, too high in 8, and misses). About half of those references are our estimates from the dose that saturates a face, whereas the calculation is for its best site. The 12 chances that H₂ or CH₄ reacts at a collision with a metal were 1.6 decades off, too high in 12, which passes (rev-vdW-DF2 was 1.0 decades off, too high in 10, and passes). The 43 full layers' densities were 27% off, which misses. On metals the outcome was right for 42 of 43 molecules that react on heating, and 18 of 27 that leave whole, which misses. Another 5 of its slowest cases hadn't ended. No rate was checked for a precursor of Mo, Ru or Hf, on a native oxide, or for any precursor on a layer. These are calculated steps on ideal slabs, and no forecast of whether or where a film grows, even where the methods agree. A rule that we built on such steps called 22 of 50 published cases of selective deposition rightly (44%), where always saying “no selectivity” gets 25."], "members": [{"member": "Cu₂O(100) with 5.6 bridging OH per nm² (a model of copper's native oxide)", "note": "C₃H₉OSi* + H₂O → C₃H₁₀OSi + OH*. Its top is the highest structure on the lowest way through all that DFT's search calculated, and may be no true saddle. Its top has no imaginary vibration among the atoms that were moved, so it's very flat, or needs more of the face to move. Where a top has no imaginary vibration, its softest one is taken as the reaction's.", "r²SCAN+rVV10": 0.45, "rev-vdW-DF2": 0.5, "optB88-vdW": 0.48, "HSE06-D3(BJ)": 0.81}, {"member": "a disordered RuO₂ layer on Ru(0001), with 3.8 OH per nm² (a model of ruthenium's native oxide)", "note": "C₃H₉OSi* + H₂O → C₃H₁₀OSi + OH*. A stretch of its way has no located saddle, and a higher one may lie there. In r²SCAN+rVV10 its products lie 0.41 eV above that top, which can matter more to its rate. The layer is crowded, in that its weakest molecule gains 0.6 eV less than a lone one in r²SCAN+rVV10. Any one molecule's loss can relieve that, so a fast loss may only thin the layer. ", "r²SCAN+rVV10": 0.25, "rev-vdW-DF2": 0.38, "optB88-vdW": 0.34}, {"member": "amorphous Al₂O₃ with 7.2 OH per nm²", "note": "C₃H₉OSi* + H₂O → C₃H₁₀OSi + OH*. A stretch of its way has no located saddle, and a higher one may lie there. In r²SCAN+rVV10 its products lie 0.26 eV above that top, which can matter more to its rate. ", "r²SCAN+rVV10": 0.39, "rev-vdW-DF2": 0.47, "optB88-vdW": 0.47, "HSE06-D3(BJ)": 0.58, "ωB97M-V": 0.52}, {"member": "amorphous HfO₂ with 6.7 OH per nm²", "note": "C₃H₉OSi* + H₂O → C₃H₁₀OSi + OH*. In r²SCAN+rVV10 its products lie 0.40 eV above that top, which can matter more to its rate. ", "r²SCAN+rVV10": 0.07, "rev-vdW-DF2": 0.14, "optB88-vdW": 0.12, "HSE06-D3(BJ)": 0.21, "ωB97M-V": 0.15}, {"member": "amorphous MoO₃ with 4.1 OH per nm² (a model of molybdenum's native oxide)", "note": "C₃H₉OSi* + H₂O → C₃H₁₀OSi + OH*. A stretch of its way has no located saddle, and a higher one may lie there. In r²SCAN+rVV10 its products lie 0.59 eV above that top, which can matter more to its rate. D3's coefficients for Mo switch near these structures, by a step of about 0.18 eV for each such atom, so HSE06-D3(BJ)'s values are less sure. The layer is crowded, in that its weakest molecule gains 0.5 eV less than a lone one in r²SCAN+rVV10. Any one molecule's loss can relieve that, so a fast loss may only thin the layer. ", "r²SCAN+rVV10": 0.15, "rev-vdW-DF2": 0.19, "optB88-vdW": 0.13, "HSE06-D3(BJ)": 0.03, "ωB97M-V": 0.23}, {"member": "amorphous SiO₂ with 4.1 OH per nm²", "note": "C₃H₉Si* + H₂O → C₃H₁₀OSi + H*. The layer is crowded, in that its weakest molecule gains 0.4 eV less than a lone one in r²SCAN+rVV10. Any one molecule's loss can relieve that, so a fast loss may only thin the layer.", "rev-vdW-DF2": 1.15, "HSE06-D3(BJ)": 1.27, "ωB97M-V": 1.22}, {"member": "amorphous Ta₂O₅ with 4.7 OH per nm²", "note": "C₃H₉OSi* + H₂O → C₃H₁₀OSi + OH*. In r²SCAN+rVV10 its products lie 0.50 eV above that top, which can matter more to its rate. The layer is crowded, in that its weakest molecule gains 0.4 eV less than a lone one in r²SCAN+rVV10. Any one molecule's loss can relieve that, so a fast loss may only thin the layer. ", "r²SCAN+rVV10": 0.16, "rev-vdW-DF2": 0.17, "optB88-vdW": 0.13, "HSE06-D3(BJ)": 0.27, "ωB97M-V": 0.28}, {"member": "amorphous TiO₂ with 4.1 OH per nm²", "note": "C₃H₉OSi* + H₂O → C₃H₁₀OSi + OH*. In r²SCAN+rVV10 its products lie 0.38 eV above that top, which can matter more to its rate. ", "r²SCAN+rVV10": 0.25, "rev-vdW-DF2": 0.39, "optB88-vdW": 0.33, "HSE06-D3(BJ)": 0.47, "ωB97M-V": 0.42}, {"member": "bare C54-TiSi₂(001)", "note": "C₅H₁₄NSi* + H₂O → SiMe₃(NMe₂) + OH*. ", "r²SCAN+rVV10": 0.06, "rev-vdW-DF2": 0.07, "optB88-vdW": 0.02}, {"member": "bare Co(0001)", "note": "C₅H₁₄NSi* + H₂O → SiMe₃(NMe₂) + OH*. Its cell is the wider one.", "r²SCAN+rVV10": 0.39, "rev-vdW-DF2": 0.41, "optB88-vdW": 0.39}, {"member": "bare Mo(110)", "note": "C₅H₁₄NSi* + H₂O → SiMe₃(NMe₂) + OH*. In r²SCAN+rVV10 its products lie 0.27 eV above that top, which can matter more to its rate. Its cell is the wider one. The face has rearranged under the bound molecule, in that 1 of its Mo–H and 1 of its Mo–C bonds parted. The binding includes that, and no barrier to it was searched for. The layer is crowded, in that its weakest molecule gains 0.4 eV less than a lone one in r²SCAN+rVV10. Any one molecule's loss can relieve that, so a fast loss may only thin the layer.", "r²SCAN+rVV10": 0.18, "rev-vdW-DF2": 0.24, "optB88-vdW": 0.16}, {"member": "bare Pt(111)", "note": "C₅H₁₄NSi* + H₂O → SiMe₃(NMe₂) + OH*. In r²SCAN+rVV10 its products lie 0.66 eV above that top, which can matter more to its rate. Its cell is the wider one. The layer is crowded, in that its weakest molecule gains 0.4 eV less than a lone one in r²SCAN+rVV10. Any one molecule's loss can relieve that, so a fast loss may only thin the layer.", "r²SCAN+rVV10": 1.06, "rev-vdW-DF2": 1.16, "optB88-vdW": 1.18}, {"member": "bare Ru(0001)", "note": "C₅H₁₄NSi* + H₂O → SiMe₃(NMe₂) + OH*. In r²SCAN+rVV10 its products lie 0.43 eV above that top, which can matter more to its rate. Its cell is the wider one. The layer is crowded, in that its weakest molecule gains 0.4 eV less than a lone one in r²SCAN+rVV10. Any one molecule's loss can relieve that, so a fast loss may only thin the layer.", "r²SCAN+rVV10": 0.43, "rev-vdW-DF2": 0.57, "optB88-vdW": 0.48}, {"member": "bare W(110)", "note": "C₅H₁₄NSi* + H₂O → SiMe₃(NMe₂) + OH*. Its cell is the wider one. The layer is crowded, in that its weakest molecule gains 0.3 eV less than a lone one in r²SCAN+rVV10. Any one molecule's loss can relieve that, so a fast loss may only thin the layer. ", "r²SCAN+rVV10": 0.29, "rev-vdW-DF2": 0.3, "optB88-vdW": 0.22}, {"member": "bare cubic TaN(100), distorted", "note": "C₅H₁₄NSi* + H₂O → SiMe₃(NMe₂) + OH*. In r²SCAN+rVV10 its products lie 0.50 eV above that top, which can matter more to its rate. The layer is crowded, in that its weakest molecule gains 0.5 eV less than a lone one in r²SCAN+rVV10. Any one molecule's loss can relieve that, so a fast loss may only thin the layer. Our TaN(100) has only three planes, which may be too few. ", "r²SCAN+rVV10": -0.55, "rev-vdW-DF2": -0.4, "optB88-vdW": -0.39}, {"member": "hydroxylated monoclinic ZrO₂(-111), with 4.5 bridging OH per nm²", "note": "C₃H₉OSi* + H₂O → C₃H₁₀OSi + OH*. A stretch of its way has no located saddle, and a higher one may lie there. In r²SCAN+rVV10 its products lie 0.71 eV above that top, which can matter more to its rate. ", "r²SCAN+rVV10": 0.01, "rev-vdW-DF2": 0.15, "optB88-vdW": 0.13, "HSE06-D3(BJ)": 0.19, "ωB97M-V": 0.12}, {"member": "methylated amorphous SiO₂ (a model of SiOCH), with 2.8 Si–CH₃ and 1.4 OH per nm²", "note": "C₃H₉Si* + H₂O → C₃H₁₀OSi + H*.", "r²SCAN+rVV10": 1.09, "rev-vdW-DF2": 1.06, "optB88-vdW": 1.05, "HSE06-D3(BJ)": 1.21, "ωB97M-V": 1.15}, {"member": "wurtzite CoO(0001) with 5.7 bridging OH per nm² (a model of cobalt's native oxide)", "note": "C₃H₉OSi* + H₂O → C₃H₁₀OSi + OH*. A stretch of its way has no located saddle, and a higher one may lie there. Its saddle is very loose, or another motion's. In r²SCAN+rVV10 its products lie 0.70 eV above that top, which can matter more to its rate. The face has rearranged under the bound molecule, in that 2 of its Co–O bonds parted. The binding includes that, and no barrier to it was searched for. On the cobalt oxide, rev-vdW-DF2 and optB88-vdW nearly close the slab's gap (to 0.1 and 0.2 eV, against 0.9 in r²SCAN+rVV10 and 2.6 in HSE06-D3(BJ)), so their values there deserve less trust. For two layers' loss by heat they put the products 0.4 to 1.1 eV (18 to 36%) below r²SCAN+rVV10's, where HSE06-D3(BJ) put them 0.3 eV above.", "r²SCAN+rVV10": 0.16, "rev-vdW-DF2": 0.29, "optB88-vdW": 0.26, "HSE06-D3(BJ)": 0.28}, {"member": "β-Si₃N₄(0001) with 6.0 OH and 6.0 NH per nm²", "note": "C₃H₉Si* + H₂O → C₃H₁₀OSi + H*.", "r²SCAN+rVV10": 1.07, "rev-vdW-DF2": 1.09, "optB88-vdW": 1.1, "HSE06-D3(BJ)": 1.22, "ωB97M-V": 1.17}]}, {"quantity": "the fastest reaction's barrier from the bound molecule, in eV", "methods_and_checks": ["Each member is the first loss from one small, full layer, of a molecule from its better-held half (or of the nearest pairs, for a disulfide). A molecule's going back as it came is left out of the losses by heat. Which sorts were searched depends on what lies near those molecules, such as a proton of the face's, so a difference between members may be their packings' doing. A lower path, or another reaction altogether, may exist. Plane-wave PAW DFT on slabs in the DFT code. Learned potentials proposed the structures, r²SCAN+rVV10 converged them, and any other method is a single point on those. Energies have no zero-point terms. The fastest of the searched reactions is taken for each member, by transition-state theory at 250 °C and 10 Pa, so its sort can change along the series. No rate can exceed the gas's collisions with a site. A star marks what is bound to the surface, and an amorphous face is one small patch, whose sites may not be typical. A product can fall back until its by-product leaves, or until a further step uses it up, which is assumed to take a second. An H atom that splits off an arriving molecule on a metal is assumed not to return. This method's transition states missed our check against measurements: r²SCAN+rVV10 put 18 of 19, mostly of small molecules on silicon and metals, lower against the gas than experiments do, and was off by 0.38 eV on average (76% of their mean size, or 3.7 decades in a rate at 250 °C), and rev-vdW-DF2 by 0.30 eV (59%). A second check judged r²SCAN+rVV10's mean errors by pass marks that we fixed beforehand. Its measurements are mostly of small molecules, and its desorptions mostly of weakly bound ones, near 200 K. The 55 free-energy barriers to desorption from metals were 22% off, mostly too high, which passes, but is no better than guessing one value for all (rev-vdW-DF2 was 30% off, mostly too low, and misses). Without Au and Ag r²SCAN+rVV10's error is 32%, which would miss. The 31 on bare oxides and graphite were 18% off, which passes (rev-vdW-DF2 was 29% off, and misses). The 20 prefactors of desorption were 1.5 decades off, mostly too high, which only just passes, but is no better than guessing one value for all. The 16 free-energy barriers to a first reaction on metals were 26% off, mostly too low, which misses (rev-vdW-DF2 was 26% off, mostly too low, and misses). The 14 free-energy barriers to a layer's decomposition on metals were 51% off, mostly too high, which misses, and is no better than guessing one value for all (rev-vdW-DF2 was 50% off, and misses). The worst was four times too high, in a perfect layer that left its fragments no free site, and 3 more layers gave no value. The 10 chances that a precursor reacts at a collision were 4.2 decades off, too high in 8, which misses, and is no better than guessing one value for all (rev-vdW-DF2 was 4.0 decades off, too high in 8, and misses). About half of those references are our estimates from the dose that saturates a face, whereas the calculation is for its best site. The 12 chances that H₂ or CH₄ reacts at a collision with a metal were 1.6 decades off, too high in 12, which passes (rev-vdW-DF2 was 1.0 decades off, too high in 10, and passes). The 43 full layers' densities were 27% off, which misses. On metals the outcome was right for 42 of 43 molecules that react on heating, and 18 of 27 that leave whole, which misses. Another 5 of its slowest cases hadn't ended. No rate was checked for a precursor of Mo, Ru or Hf, on a native oxide, or for any precursor on a layer. These are calculated steps on ideal slabs, and no forecast of whether or where a film grows, even where the methods agree. A rule that we built on such steps called 22 of 50 published cases of selective deposition rightly (44%), where always saying “no selectivity” gets 25."], "members": [{"member": "Cu₂O(100) with 5.6 bridging OH per nm² (a model of copper's native oxide)", "note": "C₃H₉OSi* + H₂O → C₃H₁₀OSi + OH*. Its top is the highest structure on the lowest way through all that DFT's search calculated, and may be no true saddle. Its top has no imaginary vibration among the atoms that were moved, so it's very flat, or needs more of the face to move. Where a top has no imaginary vibration, its softest one is taken as the reaction's.", "r²SCAN+rVV10": 0.76, "rev-vdW-DF2": 0.6, "optB88-vdW": 0.64, "HSE06-D3(BJ)": 0.88}, {"member": "a disordered RuO₂ layer on Ru(0001), with 3.8 OH per nm² (a model of ruthenium's native oxide)", "note": "C₃H₉OSi* + H₂O → C₃H₁₀OSi + OH*. A stretch of its way has no located saddle, and a higher one may lie there. In r²SCAN+rVV10 its products lie 0.41 eV above that top, which can matter more to its rate. The layer is crowded, in that its weakest molecule gains 0.6 eV less than a lone one in r²SCAN+rVV10. Any one molecule's loss can relieve that, so a fast loss may only thin the layer. ", "r²SCAN+rVV10": 1.21, "optB88-vdW": 1.12}, {"member": "amorphous Al₂O₃ with 7.2 OH per nm²", "note": "C₃H₉OSi* + H₂O → C₃H₁₀OSi + OH*. A stretch of its way has no located saddle, and a higher one may lie there. In r²SCAN+rVV10 its products lie 0.26 eV above that top, which can matter more to its rate. ", "r²SCAN+rVV10": 1.3, "rev-vdW-DF2": 1.21, "optB88-vdW": 1.28, "HSE06-D3(BJ)": 1.33, "ωB97M-V": 1.41}, {"member": "amorphous HfO₂ with 6.7 OH per nm²", "note": "C₃H₉OSi* + H₂O → C₃H₁₀OSi + OH*. In r²SCAN+rVV10 its products lie 0.40 eV above that top, which can matter more to its rate. ", "r²SCAN+rVV10": 1.08, "rev-vdW-DF2": 0.99, "optB88-vdW": 1.07, "HSE06-D3(BJ)": 1.09, "ωB97M-V": 1.17}, {"member": "amorphous MoO₃ with 4.1 OH per nm² (a model of molybdenum's native oxide)", "note": "C₃H₉OSi* + H₂O → C₃H₁₀OSi + OH*. A stretch of its way has no located saddle, and a higher one may lie there. In r²SCAN+rVV10 its products lie 0.59 eV above that top, which can matter more to its rate. D3's coefficients for Mo switch near these structures, by a step of about 0.18 eV for each such atom, so HSE06-D3(BJ)'s values are less sure. The layer is crowded, in that its weakest molecule gains 0.5 eV less than a lone one in r²SCAN+rVV10. Any one molecule's loss can relieve that, so a fast loss may only thin the layer. ", "r²SCAN+rVV10": 0.59, "rev-vdW-DF2": 0.53, "optB88-vdW": 0.55, "HSE06-D3(BJ)": 0.32, "ωB97M-V": 0.63}, {"member": "amorphous SiO₂ with 4.1 OH per nm²", "note": "C₃H₉Si* + H₂O → C₃H₁₀OSi + H*. The layer is crowded, in that its weakest molecule gains 0.4 eV less than a lone one in r²SCAN+rVV10. Any one molecule's loss can relieve that, so a fast loss may only thin the layer.", "rev-vdW-DF2": 1.63, "HSE06-D3(BJ)": 1.77, "ωB97M-V": 1.76}, {"member": "amorphous Ta₂O₅ with 4.7 OH per nm²", "note": "C₃H₉OSi* + H₂O → C₃H₁₀OSi + OH*. In r²SCAN+rVV10 its products lie 0.50 eV above that top, which can matter more to its rate. The layer is crowded, in that its weakest molecule gains 0.4 eV less than a lone one in r²SCAN+rVV10. Any one molecule's loss can relieve that, so a fast loss may only thin the layer. ", "r²SCAN+rVV10": 0.95, "rev-vdW-DF2": 0.84, "optB88-vdW": 0.87, "HSE06-D3(BJ)": 0.94, "ωB97M-V": 1.04}, {"member": "amorphous TiO₂ with 4.1 OH per nm²", "note": "C₃H₉OSi* + H₂O → C₃H₁₀OSi + OH*. In r²SCAN+rVV10 its products lie 0.38 eV above that top, which can matter more to its rate. ", "r²SCAN+rVV10": 0.72, "rev-vdW-DF2": 0.78, "optB88-vdW": 0.79, "HSE06-D3(BJ)": 0.86, "ωB97M-V": 0.85}, {"member": "bare C54-TiSi₂(001)", "note": "C₅H₁₄NSi* + H₂O → SiMe₃(NMe₂) + OH*. ", "r²SCAN+rVV10": 0.92, "rev-vdW-DF2": 0.88, "optB88-vdW": 0.85}, {"member": "bare Co(0001)", "note": "C₅H₁₄NSi* + H₂O → SiMe₃(NMe₂) + OH*. Its cell is the wider one.", "r²SCAN+rVV10": 0.87, "rev-vdW-DF2": 0.81, "optB88-vdW": 0.85}, {"member": "bare Mo(110)", "note": "C₅H₁₄NSi* + H₂O → SiMe₃(NMe₂) + OH*. In r²SCAN+rVV10 its products lie 0.27 eV above that top, which can matter more to its rate. Its cell is the wider one. The face has rearranged under the bound molecule, in that 1 of its Mo–H and 1 of its Mo–C bonds parted. The binding includes that, and no barrier to it was searched for. The layer is crowded, in that its weakest molecule gains 0.4 eV less than a lone one in r²SCAN+rVV10. Any one molecule's loss can relieve that, so a fast loss may only thin the layer.", "r²SCAN+rVV10": 0.58, "rev-vdW-DF2": 0.52, "optB88-vdW": 0.45}, {"member": "bare Pt(111)", "note": "C₅H₁₄NSi* + H₂O → SiMe₃(NMe₂) + OH*. In r²SCAN+rVV10 its products lie 0.66 eV above that top, which can matter more to its rate. Its cell is the wider one. The layer is crowded, in that its weakest molecule gains 0.4 eV less than a lone one in r²SCAN+rVV10. Any one molecule's loss can relieve that, so a fast loss may only thin the layer.", "r²SCAN+rVV10": 1.49, "rev-vdW-DF2": 1.46, "optB88-vdW": 1.54}, {"member": "bare Ru(0001)", "note": "C₅H₁₄NSi* + H₂O → SiMe₃(NMe₂) + OH*. In r²SCAN+rVV10 its products lie 0.43 eV above that top, which can matter more to its rate. Its cell is the wider one. The layer is crowded, in that its weakest molecule gains 0.4 eV less than a lone one in r²SCAN+rVV10. Any one molecule's loss can relieve that, so a fast loss may only thin the layer.", "r²SCAN+rVV10": 0.99, "rev-vdW-DF2": 0.94, "optB88-vdW": 0.89}, {"member": "bare W(110)", "note": "C₅H₁₄NSi* + H₂O → SiMe₃(NMe₂) + OH*. Its cell is the wider one. The layer is crowded, in that its weakest molecule gains 0.3 eV less than a lone one in r²SCAN+rVV10. Any one molecule's loss can relieve that, so a fast loss may only thin the layer. ", "r²SCAN+rVV10": 0.61, "rev-vdW-DF2": 0.51, "optB88-vdW": 0.48}, {"member": "bare cubic TaN(100), distorted", "note": "C₅H₁₄NSi* + H₂O → SiMe₃(NMe₂) + OH*. In r²SCAN+rVV10 its products lie 0.50 eV above that top, which can matter more to its rate. The layer is crowded, in that its weakest molecule gains 0.5 eV less than a lone one in r²SCAN+rVV10. Any one molecule's loss can relieve that, so a fast loss may only thin the layer. Our TaN(100) has only three planes, which may be too few. ", "r²SCAN+rVV10": 0.46, "rev-vdW-DF2": 0.43, "optB88-vdW": 0.49}, {"member": "hydroxylated monoclinic ZrO₂(-111), with 4.5 bridging OH per nm²", "note": "C₃H₉OSi* + H₂O → C₃H₁₀OSi + OH*. A stretch of its way has no located saddle, and a higher one may lie there. In r²SCAN+rVV10 its products lie 0.71 eV above that top, which can matter more to its rate. ", "r²SCAN+rVV10": 0.9, "rev-vdW-DF2": 0.84, "optB88-vdW": 0.89, "HSE06-D3(BJ)": 0.93, "ωB97M-V": 1.04}, {"member": "methylated amorphous SiO₂ (a model of SiOCH), with 2.8 Si–CH₃ and 1.4 OH per nm²", "note": "C₃H₉Si* + H₂O → C₃H₁₀OSi + H*.", "r²SCAN+rVV10": 1.44, "rev-vdW-DF2": 1.35, "optB88-vdW": 1.39, "HSE06-D3(BJ)": 1.51, "ωB97M-V": 1.47}, {"member": "wurtzite CoO(0001) with 5.7 bridging OH per nm² (a model of cobalt's native oxide)", "note": "C₃H₉OSi* + H₂O → C₃H₁₀OSi + OH*. A stretch of its way has no located saddle, and a higher one may lie there. Its saddle is very loose, or another motion's. In r²SCAN+rVV10 its products lie 0.70 eV above that top, which can matter more to its rate. The face has rearranged under the bound molecule, in that 2 of its Co–O bonds parted. The binding includes that, and no barrier to it was searched for. On the cobalt oxide, rev-vdW-DF2 and optB88-vdW nearly close the slab's gap (to 0.1 and 0.2 eV, against 0.9 in r²SCAN+rVV10 and 2.6 in HSE06-D3(BJ)), so their values there deserve less trust. For two layers' loss by heat they put the products 0.4 to 1.1 eV (18 to 36%) below r²SCAN+rVV10's, where HSE06-D3(BJ) put them 0.3 eV above.", "r²SCAN+rVV10": 0.72, "rev-vdW-DF2": 0.75, "optB88-vdW": 0.75, "HSE06-D3(BJ)": 0.81}, {"member": "β-Si₃N₄(0001) with 6.0 OH and 6.0 NH per nm²", "note": "C₃H₉Si* + H₂O → C₃H₁₀OSi + H*.", "r²SCAN+rVV10": 1.51, "rev-vdW-DF2": 1.4, "optB88-vdW": 1.48, "HSE06-D3(BJ)": 1.55, "ωB97M-V": 1.57}]}, {"quantity": "the fastest reaction's effective free-energy barrier G at 250 °C and 10 Pa, in eV, such that its rate for a site is (kT/h) exp(−G/kT)", "methods_and_checks": ["Each member is the first loss from one small, full layer, of a molecule from its better-held half (or of the nearest pairs, for a disulfide). A molecule's going back as it came is left out of the losses by heat. Which sorts were searched depends on what lies near those molecules, such as a proton of the face's, so a difference between members may be their packings' doing. A lower path, or another reaction altogether, may exist. Plane-wave PAW DFT on slabs in the DFT code. Learned potentials proposed the structures, r²SCAN+rVV10 converged them, and any other method is a single point on those. Energies have no zero-point terms. The fastest of the searched reactions is taken for each member, by transition-state theory at 250 °C and 10 Pa, so its sort can change along the series. No rate can exceed the gas's collisions with a site. A star marks what is bound to the surface, and an amorphous face is one small patch, whose sites may not be typical. A product can fall back until its by-product leaves, or until a further step uses it up, which is assumed to take a second. An H atom that splits off an arriving molecule on a metal is assumed not to return. This method's transition states missed our check against measurements: r²SCAN+rVV10 put 18 of 19, mostly of small molecules on silicon and metals, lower against the gas than experiments do, and was off by 0.38 eV on average (76% of their mean size, or 3.7 decades in a rate at 250 °C), and rev-vdW-DF2 by 0.30 eV (59%). A second check judged r²SCAN+rVV10's mean errors by pass marks that we fixed beforehand. Its measurements are mostly of small molecules, and its desorptions mostly of weakly bound ones, near 200 K. The 55 free-energy barriers to desorption from metals were 22% off, mostly too high, which passes, but is no better than guessing one value for all (rev-vdW-DF2 was 30% off, mostly too low, and misses). Without Au and Ag r²SCAN+rVV10's error is 32%, which would miss. The 31 on bare oxides and graphite were 18% off, which passes (rev-vdW-DF2 was 29% off, and misses). The 20 prefactors of desorption were 1.5 decades off, mostly too high, which only just passes, but is no better than guessing one value for all. The 16 free-energy barriers to a first reaction on metals were 26% off, mostly too low, which misses (rev-vdW-DF2 was 26% off, mostly too low, and misses). The 14 free-energy barriers to a layer's decomposition on metals were 51% off, mostly too high, which misses, and is no better than guessing one value for all (rev-vdW-DF2 was 50% off, and misses). The worst was four times too high, in a perfect layer that left its fragments no free site, and 3 more layers gave no value. The 10 chances that a precursor reacts at a collision were 4.2 decades off, too high in 8, which misses, and is no better than guessing one value for all (rev-vdW-DF2 was 4.0 decades off, too high in 8, and misses). About half of those references are our estimates from the dose that saturates a face, whereas the calculation is for its best site. The 12 chances that H₂ or CH₄ reacts at a collision with a metal were 1.6 decades off, too high in 12, which passes (rev-vdW-DF2 was 1.0 decades off, too high in 10, and passes). The 43 full layers' densities were 27% off, which misses. On metals the outcome was right for 42 of 43 molecules that react on heating, and 18 of 27 that leave whole, which misses. Another 5 of its slowest cases hadn't ended. No rate was checked for a precursor of Mo, Ru or Hf, on a native oxide, or for any precursor on a layer. These are calculated steps on ideal slabs, and no forecast of whether or where a film grows, even where the methods agree. A rule that we built on such steps called 22 of 50 published cases of selective deposition rightly (44%), where always saying “no selectivity” gets 25."], "members": [{"member": "Cu₂O(100) with 5.6 bridging OH per nm² (a model of copper's native oxide)", "note": "C₃H₉OSi* + H₂O → C₃H₁₀OSi + OH*. Its top is the highest structure on the lowest way through all that DFT's search calculated, and may be no true saddle. Its top has no imaginary vibration among the atoms that were moved, so it's very flat, or needs more of the face to move. Where a top has no imaginary vibration, its softest one is taken as the reaction's. In r²SCAN+rVV10 that rate is 10^-3.5 s⁻¹.", "rev-vdW-DF2": 1.76, "optB88-vdW": 1.75, "HSE06-D3(BJ)": 2.08}, {"member": "a disordered RuO₂ layer on Ru(0001), with 3.8 OH per nm² (a model of ruthenium's native oxide)", "note": "C₃H₉OSi* + H₂O → C₃H₁₀OSi + OH*. A stretch of its way has no located saddle, and a higher one may lie there. In r²SCAN+rVV10 its products lie 0.41 eV above that top, which can matter more to its rate. In r²SCAN+rVV10 that rate is 10^-2.2 s⁻¹. The layer is crowded, in that its weakest molecule gains 0.6 eV less than a lone one in r²SCAN+rVV10. Any one molecule's loss can relieve that, so a fast loss may only thin the layer. ", "r²SCAN+rVV10": 1.58, "optB88-vdW": 1.67}, {"member": "amorphous Al₂O₃ with 7.2 OH per nm²", "note": "C₃H₉OSi* + H₂O → C₃H₁₀OSi + OH*. A stretch of its way has no located saddle, and a higher one may lie there. In r²SCAN+rVV10 its products lie 0.26 eV above that top, which can matter more to its rate. In r²SCAN+rVV10 that rate is 10^-3.3 s⁻¹. ", "r²SCAN+rVV10": 1.7, "rev-vdW-DF2": 1.78, "optB88-vdW": 1.78, "HSE06-D3(BJ)": 1.88, "ωB97M-V": 1.83}, {"member": "amorphous HfO₂ with 6.7 OH per nm²", "note": "C₃H₉OSi* + H₂O → C₃H₁₀OSi + OH*. In r²SCAN+rVV10 its products lie 0.40 eV above that top, which can matter more to its rate. In r²SCAN+rVV10 that rate is 10^0.0 s⁻¹. ", "r²SCAN+rVV10": 1.35, "rev-vdW-DF2": 1.42, "optB88-vdW": 1.4, "HSE06-D3(BJ)": 1.49, "ωB97M-V": 1.43}, {"member": "amorphous MoO₃ with 4.1 OH per nm² (a model of molybdenum's native oxide)", "note": "C₃H₉OSi* + H₂O → C₃H₁₀OSi + OH*. A stretch of its way has no located saddle, and a higher one may lie there. In r²SCAN+rVV10 its products lie 0.59 eV above that top, which can matter more to its rate. In r²SCAN+rVV10 that rate is 10^-0.6 s⁻¹. D3's coefficients for Mo switch near these structures, by a step of about 0.18 eV for each such atom, so HSE06-D3(BJ)'s values are less sure. The layer is crowded, in that its weakest molecule gains 0.5 eV less than a lone one in r²SCAN+rVV10. Any one molecule's loss can relieve that, so a fast loss may only thin the layer. ", "r²SCAN+rVV10": 1.42, "rev-vdW-DF2": 1.46, "optB88-vdW": 1.43, "HSE06-D3(BJ)": 1.3, "ωB97M-V": 1.5}, {"member": "amorphous SiO₂ with 4.1 OH per nm²", "note": "C₃H₉Si* + H₂O → C₃H₁₀OSi + H*. In r²SCAN+rVV10 that rate is 10^-10.7 s⁻¹. The layer is crowded, in that its weakest molecule gains 0.4 eV less than a lone one in r²SCAN+rVV10. Any one molecule's loss can relieve that, so a fast loss may only thin the layer.", "rev-vdW-DF2": 2.47, "optB88-vdW": 2.47, "HSE06-D3(BJ)": 2.6, "ωB97M-V": 2.55}, {"member": "amorphous Ta₂O₅ with 4.7 OH per nm²", "note": "C₃H₉OSi* + H₂O → C₃H₁₀OSi + OH*. In r²SCAN+rVV10 its products lie 0.50 eV above that top, which can matter more to its rate. In r²SCAN+rVV10 that rate is 10^0.1 s⁻¹. The layer is crowded, in that its weakest molecule gains 0.4 eV less than a lone one in r²SCAN+rVV10. Any one molecule's loss can relieve that, so a fast loss may only thin the layer. ", "r²SCAN+rVV10": 1.34, "rev-vdW-DF2": 1.35, "optB88-vdW": 1.32, "HSE06-D3(BJ)": 1.46, "ωB97M-V": 1.46}, {"member": "amorphous TiO₂ with 4.1 OH per nm²", "note": "C₃H₉OSi* + H₂O → C₃H₁₀OSi + OH*. In r²SCAN+rVV10 its products lie 0.38 eV above that top, which can matter more to its rate. In r²SCAN+rVV10 that rate is 10^-1.5 s⁻¹. ", "r²SCAN+rVV10": 1.5, "rev-vdW-DF2": 1.64, "optB88-vdW": 1.58, "HSE06-D3(BJ)": 1.72, "ωB97M-V": 1.67}, {"member": "bare C54-TiSi₂(001)", "note": "C₅H₁₄NSi* + H₂O → SiMe₃(NMe₂) + OH*. In r²SCAN+rVV10 that rate is 10^1.3 s⁻¹. ", "r²SCAN+rVV10": 1.22, "rev-vdW-DF2": 1.23, "optB88-vdW": 1.18}, {"member": "bare Co(0001)", "note": "C₅H₁₄NSi* + H₂O → SiMe₃(NMe₂) + OH*. In r²SCAN+rVV10 that rate is 10^-1.2 s⁻¹. Its cell is the wider one.", "r²SCAN+rVV10": 1.48, "rev-vdW-DF2": 1.49, "optB88-vdW": 1.48}, {"member": "bare Mo(110)", "note": "C₅H₁₄NSi* + H₂O → SiMe₃(NMe₂) + OH*. In r²SCAN+rVV10 its products lie 0.27 eV above that top, which can matter more to its rate. In r²SCAN+rVV10 that rate is 10^0.3 s⁻¹. Its cell is the wider one. The face has rearranged under the bound molecule, in that 1 of its Mo–H and 1 of its Mo–C bonds parted. The binding includes that, and no barrier to it was searched for. The layer is crowded, in that its weakest molecule gains 0.4 eV less than a lone one in r²SCAN+rVV10. Any one molecule's loss can relieve that, so a fast loss may only thin the layer.", "r²SCAN+rVV10": 1.32, "rev-vdW-DF2": 1.38, "optB88-vdW": 1.3}, {"member": "bare Pt(111)", "note": "C₅H₁₄NSi* + H₂O → SiMe₃(NMe₂) + OH*. In r²SCAN+rVV10 its products lie 0.66 eV above that top, which can matter more to its rate. In r²SCAN+rVV10 that rate is 10^-8.8 s⁻¹. Its cell is the wider one. The layer is crowded, in that its weakest molecule gains 0.4 eV less than a lone one in r²SCAN+rVV10. Any one molecule's loss can relieve that, so a fast loss may only thin the layer.", "r²SCAN+rVV10": 2.27, "rev-vdW-DF2": 2.36, "optB88-vdW": 2.38}, {"member": "bare Ru(0001)", "note": "C₅H₁₄NSi* + H₂O → SiMe₃(NMe₂) + OH*. In r²SCAN+rVV10 its products lie 0.43 eV above that top, which can matter more to its rate. In r²SCAN+rVV10 that rate is 10^-1.8 s⁻¹. Its cell is the wider one. The layer is crowded, in that its weakest molecule gains 0.4 eV less than a lone one in r²SCAN+rVV10. Any one molecule's loss can relieve that, so a fast loss may only thin the layer.", "r²SCAN+rVV10": 1.54, "rev-vdW-DF2": 1.67, "optB88-vdW": 1.59}, {"member": "bare W(110)", "note": "C₅H₁₄NSi* + H₂O → SiMe₃(NMe₂) + OH*. In r²SCAN+rVV10 that rate is 10^-1.8 s⁻¹. Its cell is the wider one. The layer is crowded, in that its weakest molecule gains 0.3 eV less than a lone one in r²SCAN+rVV10. Any one molecule's loss can relieve that, so a fast loss may only thin the layer. ", "r²SCAN+rVV10": 1.54, "rev-vdW-DF2": 1.56, "optB88-vdW": 1.47}, {"member": "bare cubic TaN(100), distorted", "note": "C₅H₁₄NSi* + H₂O → SiMe₃(NMe₂) + OH*. In r²SCAN+rVV10 its products lie 0.50 eV above that top, which can matter more to its rate. In r²SCAN+rVV10 that rate is 10^4.7 s⁻¹. The layer is crowded, in that its weakest molecule gains 0.5 eV less than a lone one in r²SCAN+rVV10. Any one molecule's loss can relieve that, so a fast loss may only thin the layer. Our TaN(100) has only three planes, which may be too few. ", "r²SCAN+rVV10": 0.87, "rev-vdW-DF2": 0.92, "optB88-vdW": 0.93}, {"member": "hydroxylated monoclinic ZrO₂(-111), with 4.5 bridging OH per nm²", "note": "C₃H₉OSi* + H₂O → C₃H₁₀OSi + OH*. A stretch of its way has no located saddle, and a higher one may lie there. In r²SCAN+rVV10 its products lie 0.71 eV above that top, which can matter more to its rate. In r²SCAN+rVV10 that rate is 10^-0.0 s⁻¹. ", "r²SCAN+rVV10": 1.36, "rev-vdW-DF2": 1.49, "optB88-vdW": 1.47, "HSE06-D3(BJ)": 1.55, "ωB97M-V": 1.48}, {"member": "methylated amorphous SiO₂ (a model of SiOCH), with 2.8 Si–CH₃ and 1.4 OH per nm²", "note": "C₃H₉Si* + H₂O → C₃H₁₀OSi + H*. In r²SCAN+rVV10 that rate is 10^-11.2 s⁻¹.", "r²SCAN+rVV10": 2.51, "rev-vdW-DF2": 2.49, "optB88-vdW": 2.47, "HSE06-D3(BJ)": 2.63, "ωB97M-V": 2.57}, {"member": "wurtzite CoO(0001) with 5.7 bridging OH per nm² (a model of cobalt's native oxide)", "note": "C₃H₉OSi* + H₂O → C₃H₁₀OSi + OH*. A stretch of its way has no located saddle, and a higher one may lie there. Its saddle is very loose, or another motion's. In r²SCAN+rVV10 its products lie 0.70 eV above that top, which can matter more to its rate. In r²SCAN+rVV10 that rate is 10^-2.1 s⁻¹. The face has rearranged under the bound molecule, in that 2 of its Co–O bonds parted. The binding includes that, and no barrier to it was searched for. On the cobalt oxide, rev-vdW-DF2 and optB88-vdW nearly close the slab's gap (to 0.1 and 0.2 eV, against 0.9 in r²SCAN+rVV10 and 2.6 in HSE06-D3(BJ)), so their values there deserve less trust. For two layers' loss by heat they put the products 0.4 to 1.1 eV (18 to 36%) below r²SCAN+rVV10's, where HSE06-D3(BJ) put them 0.3 eV above.", "r²SCAN+rVV10": 1.58, "rev-vdW-DF2": 1.7, "optB88-vdW": 1.67, "HSE06-D3(BJ)": 1.7}, {"member": "β-Si₃N₄(0001) with 6.0 OH and 6.0 NH per nm²", "note": "C₃H₉Si* + H₂O → C₃H₁₀OSi + H*. In r²SCAN+rVV10 that rate is 10^-10.3 s⁻¹.", "r²SCAN+rVV10": 2.42, "rev-vdW-DF2": 2.44, "optB88-vdW": 2.45, "HSE06-D3(BJ)": 2.57, "ωB97M-V": 2.52}]}]}